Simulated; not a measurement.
{"formula": "Ag3AsS4", "space_group": "Pmn2_1", "property": "vacancy", "of": {"defect": "Ag vacancy", "site": ["Ag", "4b", 0.2327, 0.3096, 0.46], "charge": 0}, "method": {"name": "r²SCAN supercell, relaxed in a fixed cell", "program": "dft", "known_error": "In 25 pure metals the vacancy's energy was 0.3 eV from the measured one on average and up to 1.1 eV off, and five vacancies other than O's in compounds with a gap were 0.2 to 1.1 eV too low; no alloy or metallic compound was checked, and of magnetic compounds only two oxides, whose O vacancies were 0.3 and 0.9 eV too high."}, "notes": ["It is in a supercell of 64 atoms that repeats every 12.4 Å.", "In the compound the chemical potential of Ag is at most its element's, and wherever it is lower, the vacancy costs less by as much.", "This functional tends to spread holes that may really be localised, with a distortion and a deep level, and no starting structure was made to localise one.", "Only the neutral defect was calculated, though in a crystal with a gap a charged one may cost less.", "An element's sites are numbered in the order in which the structure lists them.", "The remaining notes are on the crystal's structure and ground state.", "r²SCAN puts Cu's and Ag's filled d levels too high, so such a compound's gap is typically 0.6 to 1.1 eV too narrow, and can close."], "caution": "Some of these results are doubtful; see the notes after them.", "structure": {"cell": {"a": 7.817, "b": 6.987, "c": 6.615}, "sites": [["Ag", "2a", 0, 0.1495, 0], ["Ag", "4b", 0.2327, 0.3096, 0.46], ["As", "2a", 0, 0.8143, 0.4792], ["S", "2a", 0, 0.1029, 0.6101], ["S", "2a", 0, 0.8132, 0.1485], ["S", "4b", 0.2294, 0.6592, 0.5839]], "relaxed_in": "r²SCAN", "starting_structure": "a measured one from the Crystallography Open Database"}, "values": {"formation_energy_with_its_atom_put_in_its_element_eV": 0.82, "the_same_with_no_atom_moved_eV": 1.11, "element_as": "fcc Ag (space group Fm-3m)", "change_of_net_moment_muB": null}, "ground_state": {"method": "r²SCAN", "program": "dft", "energy_above_hull_meV_per_atom": 0, "magnetic_order": "none"}, "notes_on_the_results": {"notes": ["Of the sites that DFT relaxed, the cheapest is Ag2.", "Relaxing moves the nearest atoms: 4 S by 0.14 to 0.25 Å inwards. The only distance that shortens by 0.4 Å or more, to under 3.6 Å, is Ag–Ag, from 3.84 to 3.43 Å.", "It has no moment in this cell, where both spins share an odd number of electrons equally, though a lone vacancy would have at least one unpaired. The crystal's gap in r²SCAN is 0.85 eV, and the vacancy leaves 1.0 holes in the valence band or near it. Electrons or holes crowd the band of so small a cell, and an estimate of that, 0.12 eV, has been taken off the energy. Even so, the vacancy's energy can lie 0.5 eV from a lone one's.", "A learned potential (PET-OMat) gave DFT its first guesses. It also pushed the atoms around this vacancy to look for other minima, and the lowest that it reached in that way led DFT to a higher form. Also relaxed: Ag1 from its first guess, 0.06 eV higher (its largest move is S's 0.36 Å); Ag1 from a pushed guess, 0.67 eV higher (its largest move is S's 1.55 Å and its shortest new contact is S–S at 2.00 Å); Ag2 from a pushed guess, 0.70 eV higher (its largest move is S's 1.39 Å and its shortest new contact is S–S at 2.05 Å)."]}, "run_times": {"this_property": ["The learned potential PET-OMat, relaxations of a supercell with a vacancy (63 atoms, 2 defect positions): 49 s on 16 vCPUs (AMD EPYC).", "r²SCAN relaxation in a fixed cell, 7 runs (2×2×2 k-mesh): from 46 s (63 atoms, 5 steps) to 92 s (63 atoms, spin-polarised, 6 steps) on 16 vCPUs (AMD EPYC), summing to 7.5 min.", "r²SCAN single point, 15 runs: from 25 s (63 atoms, 2×2×2 k-mesh) to 80 s (64 atoms, 3×3×3 k-mesh) on 16 vCPUs, summing to 14 min.", "r²SCAN single point, 2 runs (16 atoms): 16 s (32 k-points) and 36 s (108 k-points) on 4 vCPUs (AMD EPYC).", "Together these used 5.9 vCPU-hours.", "Its runs, timed or not, include those on the perfect crystal, but not any shared ones behind its element's energy."]}}